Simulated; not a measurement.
{"formula": "LaSc3Zn4", "space_group": "P4/mmm", "property": "magnetic ground state among collinear orders", "method": {"name": "r²SCAN", "program": "dft", "known_error": "On metals with no moment on V to Ni or in an f shell in our tests, it told rightly whether a magnet has a net moment or is an antiferromagnet in 4 of 7, gave moments to 7 of 18 that have no magnetic order, and made weak magnets' moments several times too large. Its competing phases and elements may have used any of our builds. Put on one zero, their energies agreed within 0.13 meV per atom in nine of ten, but about one magnetic run in fifty ended in another state."}, "notes": ["The moments are spins alone, and a site's is that within a sphere whose radius is about 0.4 of its atom's shortest bond.", "A label such as Sc1 counts that element's sites, in the structure's order.", "The polarisation is averaged over about 0.1 eV."], "caution": "Some of these results are doubtful; see the notes after them.", "values": {"magnetic_order": "ferromagnetic", "kind_of_order_is_decided_in_this_method": false, "net_moment_μB_per_formula_unit": 0.53, "magnetisation_T": 0.038, "site_moments_μB": {"La": 0.08, "Sc1": 0.06, "Sc2": 0.13}, "spin_polarisation_at_fermi_level_percent": 19, "list_of_orders": [{"order": "parallel spins", "energy_meV_per_magnetic_atom": 0}, {"order": "no moments", "energy_meV_per_magnetic_atom": 1.2}]}, "structure": {"cell": {"a": 4.867, "c": 6.938}, "sites": [["La", "1a", 0, 0, 0], ["Sc", "1b", 0, 0, 0.5], ["Sc", "1c", 0.5, 0.5, 0], ["Sc", "1d", 0.5, 0.5, 0.5], ["Zn", "4i", 0, 0.5, 0.2822]], "relaxed_in": "r²SCAN", "starting_structure": "a calculated one from the Alexandria database"}, "ground_state": {"method": "r²SCAN", "program": "dft", "energy_above_hull_meV_per_atom": 64}, "notes_on_the_results": {"notes": ["By their coarse meshes of k-points, the list's energies can be several meV off.", "The magnetic order is undecided, since the lowest states are too close to rank with confidence. One of them has no moments, and the values are for another. DFT often gives a metal weak moments that the real one lacks, so this one's may not be real.", "No state is clearly lower than this one, of those found from seven collinear starts. The list's distances and energies, per magnetic atom, are from rougher runs with fewer k-points, on the structure relaxed from parallel spins. With the full k-points, and relaxed only where that promised a gain, the best other state lies 1.6 meV per magnetic atom higher. One rougher run, whose opposed spins are slight within the atomic spheres, ended 3.1 meV per magnetic atom above parallel spins, and isn't counted among the other states. The atoms that count as magnetic here are all of the La and 1/3 of the Sc."]}}